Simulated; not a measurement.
{"formula": "BaY2Te4", "space_group": "Pnma", "property": "Bader charges", "method": {"name": "r²SCAN+rVV10, with Bader's analysis of the density", "program": "our DFT code", "known_error": "In our tests on over 100 crystals, our DFT code's and VASP's mean charges of an element differed by 0.01 e in the median, and by about 0.3 e at most, in perchlorates, where our DFT code's match a calculation with all the electrons."}, "notes": ["A Bader charge is not an oxidation state: in a salt it's usually smaller, and in an alloy it also counts how the atoms share the space.", "Our own script averages the atoms' charges, and gives any maximum of the density on a bond between two like atoms of a non-metal or metalloid to those atoms.", "The values leave out spin–orbit coupling.", "The remaining notes are on the crystal's structure and ground state.", "Without spin–orbit coupling, a narrow gap in r²SCAN+rVV10 of a compound of Sb, Te, Hg or Tl can be too wide as well as too narrow.", "With spin–orbit coupling a gap in r²SCAN+rVV10 is usually too narrow, so it needn't be nearer the real one than the gap without."], "caution": "The crystal's structure or ground state is in some doubt; see the notes after the results.", "structure": {"cell": {"a": 13.708, "b": 4.458, "c": 16.193}, "sites": [["Ba", "4c", 0.2385, 0.25, 0.1695], ["Y", "4c", 0.059, 0.25, 0.3906], ["Y", "4c", 0.0815, 0.25, 0.9036], ["Te", "4c", 0.0914, 0.25, 0.5765], ["Te", "4c", 0.2956, 0.25, 0.8387], ["Te", "4c", 0.3723, 0.25, 0.5292], ["Te", "4c", 0.4726, 0.25, 0.284]], "relaxed_in": "r²SCAN+rVV10", "starting_structure": "a measured one from the Crystallography Open Database"}, "values": {"mean_charges_e": {"Ba": 1.42, "Y": 1.88, "Te": -1.29}, "mean_basin_volumes_Å3": {"Ba": 28.6, "Y": 16.5, "Te": 46.4}}, "ground_state": {"method": "r²SCAN+rVV10", "program": "our DFT code", "energy_above_hull_meV_per_atom": 0, "magnetic_order": "none"}, "notes_on_the_results": {"notes": ["The remaining notes are on the crystal's structure and ground state.", "The ground state's band edges weren't searched for again with spin–orbit coupling, so its gap with that may be too wide."]}, "run_times": {"this_property": ["Our DFT code, r²SCAN+rVV10 single point with Bader charges (28 atoms, 60 k-points): 41 s on 16 vCPUs (AMD EPYC)."]}}